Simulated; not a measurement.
{"material": "amorphous SiO₂/largely crystalline HfO₂ with an oxide layer of 50% Sc and 50% Y", "family": "dipole layers between amorphous silica and largely crystalline hafnia", "design": {"dopant": "Y", "codopant": "Sc", "share": 50}, "added_cations_1e14_per_cm2": {"Sc": 3.63, "Y": 3.63}, "method": "Learned potentials made this structure. NEP89 quenched the two films, and PET-MAD relaxed them, and then, with every mass set to 25 u, melted the middle of the stack at 5000 K, held it at 3200 K for 4.5 ps, cooled it to 1400 K in 9 ps and then to 100 K, and relaxed it. r²SCAN at 500 eV (PAW, Γ point, dipole correction) then relaxed it for up to 12 steps, towards 0.12 eV/Å. Atoms tagged 0 stayed where the potentials put them, and those tagged 2 moved as one body. The undoped stacks' and crystalline oxides' values were calculated beforehand in the DFT code, with the same PAW files. A threshold shift is the vacuum step of a blank, which is the same stack with a layer of HfO₂, less this stack's.", "check_against_measurements": "This method missed its check: for six elements, differences between mean shifts were 0.32 V off, where 0.25 was allowed and predicting no change gives 0.44. That supports a large change's direction, and not its size. The other quantities are unchecked. Measured with Sc alone, in other stacks: −0.05 V for a whole film of its oxide, with fixed charge taken out (Adachi et al., ECS Transactions 11(4), 157, 2007). Measured with Y alone, in other stacks: −0.14 V for 0.1 nm of its oxide, and −0.22 V for 0.7 nm (Zheng et al., IEEE Transactions on Electron Devices, 2022).", "limits": "There is no silicon channel, gate metal or fixed charge, and the layer was put at the interface by hand. The potentials have no explicit long-range electrostatics. PET-MAD's energies favour large dipoles more than r²SCAN's do, so it probably exaggerates differences between layers. The slab's free faces can set its gap. The melt's height is fixed by an assumed volume for each oxide, which the added thickness mostly repeats.", "note": "This is one small glass. Its step scatters from glass to glass by 0.6 to 1.2 V, depending on the layer, so only the mean of many is a prediction. A state's shares are as the DFT code divides it among the atoms, and another division would give other shares.", "zero_of_the_shifts": "The blank only adds HfO₂ to HfO₂, which should shift nothing, yet its vacuum step lies 0.26 ± 0.05 V from that of the stack with no layer, for an unknown cause. So the zero of these shifts is unsure by about that much, and those from the blank were mostly more negative than the measured ones.", "threshold_shift_of_all_cells_V": {"mean": -0.287, "standard_error": 0.081, "cells": 128, "mean_from_the_stack_with_no_layer": -0.023}, "r2SCAN": {"vacuum_step_hafnia_less_silica_eV": 0.698, "slab_gap_eV": 3.504, "highest_filled_state_shares": {"O": 0.95, "Si": 0.0, "Hf": 0.05, "Sc": 0.0, "Y": 0.0}, "lowest_empty_state_shares": {"O": 0.68, "Si": 0.25, "Hf": 0.03, "Sc": 0.02, "Y": 0.02}, "threshold_shift_V": -2.282, "largest_force_left_eV_per_angstrom": 0.066, "dopants": {"Sc": {"effective_coordination_number": 4.9, "oxygen_bond_angstrom": 2.089, "share_of_its_oxygens_on_Si": 0.65, "share_of_its_oxygens_on_Hf": 0.41}, "Y": {"effective_coordination_number": 5.25, "oxygen_bond_angstrom": 2.264, "share_of_its_oxygens_on_Si": 0.32, "share_of_its_oxygens_on_Hf": 0.63}}, "Si_O_Si_bridges": 40, "oxygens_on_one_Si": 16, "O_O_bonds": 0}, "structure_from_the_learned_potentials": {"cell_angstrom": [10.5, 10.5, 29.0], "elements": "O O Si O O O O Si O O O Si O O O Si O Si Si O O O O O O O Si O Si Si O O O Si O O Si O Si O Si O O O O Si O O Si O Si O O O O Si O O Si O O Si Si O O Si Si O Si Si O O O Hf O Hf O Hf Hf Hf Hf Hf O O O O O Hf O O O O O O O Hf O Hf O Hf O Hf O O Hf O Hf O Hf O O O Hf O O O O Hf O O O O O Hf O Hf Hf O O O Hf O Hf O O O O Hf O Hf O O O O O O O O Sc Y O O Sc Y O O Sc Y Sc O O O O Y", "tags": "01110110011110011111010011011001010100000110011000001100011110110000110111122212122222121112121122212221112212111122212212121121121111112222212111111111111111111111", "positions_angstrom": [[8.967, 6.445, 8.261], [3.856, 5.377, 11.827], [3.002, 3.852, 11.678], [4.932, 6.812, 9.807], [9.405, 0.626, 8.147], [4.823, 7.06, 14.519], [9.568, 5.165, 10.542], [9.169, 3.607, 6.392], [5.308, 5.463, 5.434], [3.323, 5.027, 15.626], [1.88, 7.945, 14.757], [7.476, 6.36, 11.578], [7.028, 4.826, 11.648], [7.286, 8.563, 8.025], [1.901, 3.538, 7.674], [0.55, 0.091, 12.094], [8.163, 0.083, 10.328], [2.056, 4.405, 9.028], [9.545, 10.356, 9.547], [2.835, 9.417, 9.747], [4.008, 9.13, 7.514], [3.682, 4.658, 9.144], [6.119, 5.39, 7.866], [0.86, 5.498, 8.935], [1.844, 9.592, 12.199], [8.204, 1.66, 12.595], [3.455, 10.267, 8.51], [6.252, 1.683, 10.89], [3.147, 9.425, 11.322], [6.698, 5.622, 6.314], [3.082, 10.198, 5.352], [0.254, 0.317, 10.495], [2.336, 0.606, 7.686], [0.014, 0.518, 16.03], [7.866, 4.524, 5.967], [9.772, 4.097, 12.935], [9.377, 0.523, 6.52], [7.292, 7.122, 5.959], [1.704, 3.716, 6.072], [3.676, 7.601, 5.218], [1.979, 0.696, 6.091], [3.962, 2.662, 11.171], [6.063, 7.102, 12.152], [3.804, 6.419, 7.398], [4.608, 0.813, 9.032], [2.022, 4.855, 16.575], [4.237, 0.096, 11.546], [8.884, 2.026, 6.068], [8.414, 7.812, 8.936], [9.402, 3.874, 7.978], [4.685, 5.792, 8.589], [0.396, 0.261, 5.943], [1.828, 3.857, 10.546], [0.738, 6.353, 12.716], [2.661, 4.949, 5.509], [9.754, 5.168, 8.882], [0.123, 4.007, 5.71], [8.763, 6.584, 12.555], [7.374, 0.734, 11.552], [2.361, 3.871, 13.14], [7.675, 7.274, 10.267], [7.172, 8.71, 6.391], [9.978, 5.499, 12.136], [3.782, 8.005, 11.902], [8.358, 9.813, 6.022], [4.127, 9.036, 5.897], [3.829, 6.07, 5.816], [2.122, 2.226, 5.515], [4.662, 6.722, 11.373], [4.717, 1.351, 10.607], [5.762, 9.239, 5.725], [9.67, 8.765, 9.242], [7.801, 4.665, 14.793], [7.923, 1.64, 17.211], [9.9, 0.741, 17.521], [3.864, 9.388, 22.247], [0.363, 5.507, 23.727], [2.111, 1.552, 23.35], [9.062, 5.306, 16.264], [7.36, 4.144, 22.257], [5.63, 5.498, 19.553], [2.113, 6.804, 23.355], [9.102, 5.555, 21.775], [7.364, 7.952, 23.782], [9.1, 0.304, 21.764], [0.362, 7.95, 23.777], [1.811, 9.122, 17.94], [0.362, 4.141, 22.252], [7.36, 9.48, 20.211], [7.414, 8.704, 14.604], [6.827, 10.061, 12.517], [5.615, 8.274, 21.966], [5.932, 2.129, 17.205], [2.111, 5.554, 21.771], [9.313, 8.603, 18.424], [0.446, 7.566, 18.112], [7.36, 2.699, 23.779], [7.362, 9.39, 22.247], [9.109, 3.028, 21.963], [9.07, 3.944, 19.272], [9.111, 8.274, 21.963], [0.361, 9.389, 22.248], [7.356, 0.257, 23.721], [0.425, 4.007, 20.111], [5.32, 1.548, 15.261], [8.512, 1.922, 19.27], [9.108, 1.554, 23.349], [5.61, 3.028, 21.965], [2.246, 10.33, 19.549], [5.613, 5.556, 21.773], [7.28, 0.946, 15.374], [3.827, 4.604, 20.034], [5.725, 8.697, 13.716], [3.638, 2.139, 16.108], [3.864, 0.254, 23.72], [2.114, 3.025, 21.96], [0.362, 2.698, 23.772], [8.983, 10.399, 19.505], [5.609, 0.305, 21.761], [3.862, 7.949, 23.777], [7.306, 4.49, 20.014], [2.112, 8.275, 21.963], [5.768, 7.357, 19.001], [5.614, 6.803, 23.36], [3.873, 9.368, 20.111], [4.045, 2.796, 17.883], [5.61, 1.55, 23.35], [2.241, 3.832, 17.836], [3.19, 1.453, 19.022], [0.354, 0.257, 23.72], [5.626, 9.308, 19.083], [9.791, 5.603, 18.215], [1.903, 5.23, 19.577], [9.722, 9.661, 15.464], [1.111, 6.986, 19.82], [9.835, 1.713, 15.107], [7.359, 5.508, 23.737], [9.111, 6.805, 23.359], [3.859, 2.697, 23.779], [3.862, 4.141, 22.254], [2.109, 0.302, 21.767], [0.359, 9.931, 20.133], [3.862, 5.507, 23.729], [8.589, 3.57, 17.307], [5.737, 3.156, 14.193], [1.926, 6.19, 17.516], [0.712, 4.531, 15.636], [0.893, 1.485, 12.749], [0.036, 8.046, 14.189], [3.041, 9.415, 16.058], [7.368, 10.291, 17.93], [9.909, 7.144, 15.944], [8.447, 0.056, 14.024], [5.732, 5.241, 15.685], [7.373, 6.346, 16.708], [5.183, 4.621, 17.794], [0.605, 2.959, 13.968], [8.013, 8.445, 16.707], [7.517, 3.583, 13.165], [4.788, 9.588, 17.347], [4.665, 10.186, 14.522], [9.932, 9.668, 12.841], [1.567, 0.434, 15.773], [2.741, 6.154, 13.859]]}, "structure_after_r2SCAN": {"cell_angstrom": [10.5, 10.5, 29.0], "elements": "O O Si O O O O Si O O O Si O O O Si O Si Si O O O O O O O Si O Si Si O O O Si O O Si O Si O Si O O O O Si O O Si O Si O O O O Si O O Si O O Si Si O O Si Si O Si Si O O O Hf O Hf O Hf Hf Hf Hf Hf O O O O O Hf O O O O O O O Hf O Hf O Hf O Hf O O Hf O Hf O Hf O O O Hf O O O O Hf O O O O O Hf O Hf Hf O O O Hf O Hf O O O O Hf O Hf O O O O O O O O Sc Y O O Sc Y O O Sc Y Sc O O O O Y", "tags": "01110110011110011111010011011001010100000110011000001100011110110000110111122212122222121112121122212221112212111122212212121121121111112222212111111111111111111111", "positions_angstrom": [[8.967, 6.445, 8.261], [3.762, 5.348, 11.799], [2.935, 3.807, 11.674], [4.912, 6.795, 9.814], [9.405, 0.626, 8.147], [4.666, 6.944, 14.453], [9.523, 5.108, 10.513], [9.169, 3.607, 6.392], [5.308, 5.463, 5.434], [3.12, 4.905, 15.612], [1.69, 7.78, 14.769], [7.414, 6.306, 11.547], [6.95, 4.775, 11.562], [7.286, 8.563, 8.025], [1.901, 3.538, 7.674], [0.497, -0.001, 12.107], [8.092, 0.036, 10.298], [2.05, 4.398, 9.029], [9.501, 10.35, 9.553], [2.814, 9.396, 9.715], [4.008, 9.13, 7.514], [3.672, 4.659, 9.127], [6.119, 5.39, 7.866], [0.86, 5.498, 8.935], [1.765, 9.462, 12.145], [8.142, 1.541, 12.604], [3.455, 10.267, 8.51], [6.204, 1.642, 10.936], [3.089, 9.392, 11.3], [6.698, 5.622, 6.314], [3.082, 10.198, 5.352], [0.19, 0.304, 10.516], [2.336, 0.606, 7.686], [-0.105, 0.296, 16.032], [7.866, 4.524, 5.967], [9.653, 3.972, 12.885], [9.377, 0.523, 6.52], [7.292, 7.122, 5.959], [1.704, 3.716, 6.072], [3.676, 7.601, 5.218], [1.979, 0.696, 6.091], [3.934, 2.664, 11.141], [6.014, 7.029, 12.146], [3.804, 6.419, 7.398], [4.608, 0.813, 9.032], [1.819, 4.634, 16.541], [4.126, 0.106, 11.542], [8.884, 2.026, 6.068], [8.414, 7.812, 8.936], [9.402, 3.874, 7.978], [4.685, 5.792, 8.589], [0.396, 0.261, 5.943], [1.792, 3.804, 10.511], [0.646, 6.23, 12.686], [2.661, 4.949, 5.509], [9.754, 5.168, 8.882], [0.123, 4.007, 5.71], [8.681, 6.478, 12.555], [7.304, 0.633, 11.558], [2.266, 3.802, 13.113], [7.672, 7.272, 10.272], [7.172, 8.71, 6.391], [9.888, 5.383, 12.126], [3.772, 7.997, 11.868], [8.358, 9.813, 6.022], [4.127, 9.036, 5.897], [3.829, 6.07, 5.816], [2.122, 2.226, 5.515], [4.608, 6.676, 11.378], [4.673, 1.338, 10.618], [5.762, 9.239, 5.725], [9.666, 8.766, 9.222], [7.629, 4.492, 14.73], [7.64, 1.366, 17.29], [9.658, 0.527, 17.462], [3.674, 8.918, 22.206], [0.172, 5.037, 23.685], [1.921, 1.082, 23.309], [8.852, 5.064, 16.261], [7.169, 3.674, 22.216], [5.424, 5.07, 19.546], [1.922, 6.334, 23.314], [8.912, 5.084, 21.734], [7.174, 7.482, 23.74], [8.91, -0.166, 21.722], [0.172, 7.48, 23.736], [1.696, 8.751, 17.958], [0.171, 3.671, 22.211], [7.202, 9.027, 20.164], [7.288, 8.588, 14.565], [6.707, 9.952, 12.478], [5.425, 7.804, 21.925], [5.644, 1.763, 17.225], [1.921, 5.083, 21.73], [9.104, 8.332, 18.33], [0.26, 7.291, 18.178], [7.169, 2.229, 23.738], [7.171, 8.92, 22.206], [8.918, 2.558, 21.922], [8.873, 3.636, 19.242], [8.921, 7.804, 21.922], [0.17, 8.919, 22.207], [7.166, -0.213, 23.68], [0.241, 3.61, 20.055], [5.144, 1.407, 15.197], [8.32, 1.606, 19.286], [8.917, 1.083, 23.308], [5.42, 2.557, 21.924], [2.057, 9.981, 19.55], [5.423, 5.086, 21.732], [7.149, 0.866, 15.351], [3.618, 4.121, 19.953], [5.598, 8.598, 13.706], [3.471, 2.074, 15.981], [3.673, -0.216, 23.679], [1.923, 2.554, 21.919], [0.172, 2.227, 23.731], [8.778, 10.054, 19.496], [5.419, -0.166, 21.72], [3.672, 7.479, 23.736], [7.093, 4.071, 19.985], [1.922, 7.804, 21.922], [5.575, 6.927, 19.105], [5.423, 6.333, 23.318], [3.675, 8.981, 20.058], [3.808, 2.532, 17.844], [5.42, 1.08, 23.309], [2.008, 3.562, 17.765], [2.991, 1.048, 18.862], [0.164, -0.213, 23.678], [5.448, 8.876, 19.089], [9.58, 5.31, 18.2], [1.684, 4.868, 19.559], [9.584, 9.453, 15.446], [0.848, 6.604, 19.864], [9.83, 1.452, 14.985], [7.168, 5.037, 23.696], [8.92, 6.334, 23.318], [3.668, 2.226, 23.738], [3.672, 3.671, 22.212], [1.919, -0.168, 21.726], [0.158, 9.495, 20.066], [3.672, 5.036, 23.688], [8.321, 3.303, 17.287], [5.584, 2.996, 14.106], [1.69, 5.928, 17.52], [0.514, 4.305, 15.602], [0.938, 1.377, 12.735], [-0.162, 7.877, 14.208], [2.923, 9.094, 16.106], [7.139, 10.006, 17.953], [9.674, 6.89, 15.879], [8.361, -0.044, 14.05], [5.534, 5.056, 15.666], [7.159, 6.105, 16.692], [5.003, 4.309, 17.718], [0.489, 2.825, 13.94], [7.767, 8.207, 16.669], [7.362, 3.463, 13.098], [4.783, 8.925, 17.256], [4.517, 10.046, 14.54], [9.855, 9.596, 12.828], [1.461, 0.15, 15.933], [2.607, 6.052, 13.855]]}, "run_times": ["melt and quench of 2 cells with the learned potential PET-MAD, 64 runs (164 atoms): 2,066 to 5,312 s each on 4 vCPUs (AMD EPYC, Intel Xeon).", "r²SCAN relaxation, 128 runs (164 atoms): 88 to 698 s each on 16 vCPUs (AMD EPYC, Intel Xeon).", "HSE06 single point, 4 runs (164 atoms): 453 to 908 s each on 16 vCPUs (AMD EPYC, Intel Xeon)."]}